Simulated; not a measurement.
{"formula": "C20H18Br4Cl2I2N2O2", "space_group": "P-1", "property": "spin–orbit splittings at the band edges", "method": {"name": "r²SCAN with spin–orbit coupling", "program": "dft", "known_error": "In our tests on 11 semiconductors with no atom heavier than tellurium, r²SCAN's split-off energies were typically 5% under the measured ones (in Carrier and Wei, arXiv:cond-mat/0403409), while its gaps are usually too narrow, and its spin splittings have had only one test against measurement (Sakano et al., arXiv:1205.3005)."}, "notes": ["The bands, and so the gap, were made self-consistent with spin–orbit coupling, with no atom moved.", "The crystal has an inversion, which with time reversal keeps every level twofold, so no band's spins are split.", "Coordinates of k are in the reciprocal axes of the conventional cell.", "The remaining notes are on the crystal's structure and ground state.", "With spin–orbit coupling a gap in r²SCAN+rVV10 is usually too narrow, so it needn't be nearer the real one than the gap without."], "caution": "The crystal's structure or ground state is in some doubt; see the notes after the results.", "values": {"r²SCAN_gap_without_the_coupling_eV": 1.08, "r²SCAN_gap_with_the_coupling_eV": 0.89, "valence_top_at": "near k = (0.13, −0.13, 0.08)", "conduction_bottom_at": "Γ", "valence_spin_splitting_meV": 0, "valence_spin_splitting_coefficient_α_eV_Å": 0, "conduction_spin_splitting_meV": 0, "conduction_spin_splitting_coefficient_α_eV_Å": 0}, "structure": {"cell": {"a": 8.352, "b": 8.985, "c": 9.19, "alpha": 107.67, "beta": 93.3, "gamma": 95.72}, "sites": [["C", "2i", 0.0397, 0.3874, 0.2902], ["C", "2i", 0.1077, 0.8787, 0.7828], ["C", "2i", 0.1313, 0.203, 0.3997], ["C", "2i", 0.164, 0.5, 0.3721], ["C", "2i", 0.2405, 0.9011, 0.6832], ["C", "2i", 0.2607, 0.3108, 0.4792], ["C", "2i", 0.2762, 0.4623, 0.4681], ["C", "2i", 0.3385, 0.4221, 0.9586], ["C", "2i", 0.3936, 0.556, 0.9036], ["C", "2i", 0.4402, 0.3641, 0.0405], ["H", "2i", 0.0514, 0.5913, 0.7869], ["H", "2i", 0.052, 0.9862, 0.829], ["H", "2i", 0.1146, 0.0829, 0.402], ["H", "2i", 0.1523, 0.8403, 0.8777], ["H", "2i", 0.1749, 0.6154, 0.3562], ["H", "2i", 0.1951, 0.9313, 0.5833], ["H", "2i", 0.2997, 0.7951, 0.6443], ["H", "2i", 0.3319, 0.9963, 0.7503], ["H", "2i", 0.3751, 0.5482, 0.5328], ["O", "2i", 0.3113, 0.5911, 0.808], ["N", "2i", 0.0251, 0.2431, 0.3065], ["I", "2i", 0.2728, 0.8406, 0.2043], ["Br", "2i", 0.1228, 0.3311, 0.8938], ["Br", "2i", 0.383, 0.1846, 0.1001], ["Cl", "2i", 0.4054, 0.2509, 0.5822]], "relaxed_in": "r²SCAN+rVV10", "starting_structure": "a measured one from the Crystallography Open Database"}, "ground_state": {"method": "r²SCAN+rVV10", "program": "dft", "energy_above_hull_meV_per_atom": 277, "magnetic_order": "none"}, "notes_on_the_results": {"notes": ["Without the coupling, neither edge is a threefold level that lies clear of the other bands, so no split-off energy is given.", "The remaining notes are on the crystal's structure and ground state.", "Its volume ends 6% smaller than in the measured structure from which it began. The calculation leaves out thermal and zero-point expansion.", "In our tests on crystals of molecules, so narrow a gap in r²SCAN+rVV10 was typically 25 to 40% narrower than HSE06's, which may itself be too narrow."]}, "run_times": {"this_property": ["r²SCAN single point, 2 runs (50 atoms): 9 s (18 k-points) and 16 s (72 k-points) on 16 vCPUs.", "r²SCAN single point with band energies, 2 runs (50 atoms, 18 k-points): 18 s (bands at 30 k-points) and 32 s (bands at 76 k-points) on 16 vCPUs (Intel Xeon).", "r²SCAN+SOC single point with band energies (50 atoms, 18 k-points, with a search for the band edges over many further k-points): 54 s on 16 vCPUs (Intel Xeon).", "Together these used 34 vCPU-minutes."]}}